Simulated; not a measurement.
{"series": "The step along [001] between (110) terraces, on the (320) faces of C11b crystals", "what_changes": "the crystal", "about": "These values are gathered from the members' own records, and the series may have further members that aren't given here. A pair of members is compared in the methods that have both. The methods disagree on it if two put it in opposite orders, each by more than any stated margin, and it's otherwise too close to tell if one is within that margin. Signs are counted likewise. A percentage is null where the mean size is within the margin. Agreement between methods doesn't show that they're right.", "quantities": [{"quantity": "the step's energy, in meV/Å", "methods_and_checks": ["Single points in VASP on PBEsol's structures, each stretched to the method's own bulk lattice, at 0 K and with no reconstruction. The slabs are about 18 Å thick, with 0.3 eV of smearing. The method missed our check against 13 measured step energies: r²SCAN+rVV10 was within 20% on Cu, Ag, Pt and Pb, but far off on TiN(111) and Nb(110). Its dipoles were 28% and 76% under two measured ones."], "members": [{"member": "MoSi₂", "r²SCAN+rVV10": 156.7, "PBEsol": 161.1, "RPBE": 125.2, "LDA": 165.7}, {"member": "WSi₂", "r²SCAN+rVV10": 139.8, "PBEsol": 141.9, "RPBE": 107.4, "LDA": 146.4}], "agreement": {"margin": 3.0, "all methods": {"on_each_member's_sign": {"agree": 2, "disagree": 0}, "on_each_pair's_order": {"agree": 1, "disagree": 0}}, "PBEsol against r²SCAN+rVV10": {"on_each_member's_sign": {"agree": 2, "disagree": 0}, "on_each_pair's_order": {"agree": 1, "disagree": 0}, "mean_difference": 3.25, "mean_absolute_difference_as_percent_of_the_mean_size": 2.2, "mean_absolute_difference_in_changes_between_members_as_percent_of_their_mean_size": 13.6}, "RPBE against r²SCAN+rVV10": {"on_each_member's_sign": {"agree": 2, "disagree": 0}, "on_each_pair's_order": {"agree": 1, "disagree": 0}, "mean_difference": -31.9, "mean_absolute_difference_as_percent_of_the_mean_size": 21.6, "mean_absolute_difference_in_changes_between_members_as_percent_of_their_mean_size": 5.3}, "LDA against r²SCAN+rVV10": {"on_each_member's_sign": {"agree": 2, "disagree": 0}, "on_each_pair's_order": {"agree": 1, "disagree": 0}, "mean_difference": 7.8, "mean_absolute_difference_as_percent_of_the_mean_size": 5.3, "mean_absolute_difference_in_changes_between_members_as_percent_of_their_mean_size": 14.2}}}, {"quantity": "the step's dipole, in debye for each period", "methods_and_checks": ["Single points in VASP on PBEsol's structures, each stretched to the method's own bulk lattice, at 0 K and with no reconstruction. The slabs are about 18 Å thick, with 0.3 eV of smearing. The method missed our check against 13 measured step energies: r²SCAN+rVV10 was within 20% on Cu, Ag, Pt and Pb, but far off on TiN(111) and Nb(110). Its dipoles were 28% and 76% under two measured ones."], "members": [{"member": "MoSi₂", "r²SCAN+rVV10": -0.698, "PBEsol": -0.514, "RPBE": -0.571, "LDA": -0.497}, {"member": "WSi₂", "r²SCAN+rVV10": -0.571, "PBEsol": -0.396, "RPBE": -0.438, "LDA": -0.387}], "agreement": {"margin": 0.02, "all methods": {"on_each_member's_sign": {"agree": 2, "disagree": 0}, "on_each_pair's_order": {"agree": 1, "disagree": 0}}, "PBEsol against r²SCAN+rVV10": {"on_each_member's_sign": {"agree": 2, "disagree": 0}, "on_each_pair's_order": {"agree": 1, "disagree": 0}, "mean_difference": 0.179, "mean_absolute_difference_as_percent_of_the_mean_size": 28.3, "mean_absolute_difference_in_changes_between_members_as_percent_of_their_mean_size": 7.1}, "RPBE against r²SCAN+rVV10": {"on_each_member's_sign": {"agree": 2, "disagree": 0}, "on_each_pair's_order": {"agree": 1, "disagree": 0}, "mean_difference": 0.13, "mean_absolute_difference_as_percent_of_the_mean_size": 20.5, "mean_absolute_difference_in_changes_between_members_as_percent_of_their_mean_size": 4.7}, "LDA against r²SCAN+rVV10": {"on_each_member's_sign": {"agree": 2, "disagree": 0}, "on_each_pair's_order": {"agree": 1, "disagree": 0}, "mean_difference": 0.192, "mean_absolute_difference_as_percent_of_the_mean_size": 30.3, "mean_absolute_difference_in_changes_between_members_as_percent_of_their_mean_size": 13.4}}}]}